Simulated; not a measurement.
{"formula": "BaNd2CuO5", "space_group": "P4/mbm", "property": "the electronic and static permittivities, Born charges and optical vibrations at Γ", "method": {"name": "the dielectric response, starting from the crystal as relaxed in HSEsol", "program": "our DFT code", "run_in": "HSEsol", "as_run": ["Our DFT code calculated the response to a field and the vibrations at Γ by perturbation theory in HSEsol, for the relaxed crystal, in its magnetic order. The force constants come from a coarser k-mesh than usual, on which soft polar vibrations come out too soft."], "by_quantity": ["birefringence: HSEsol, of the electrons alone, at long wavelengths; in size", "refractive index: HSEsol, of the electrons alone, at long wavelengths"], "in_general": "Perturbation theory gives the electronic permittivity and, except in most magnets, the Born charges. Where it can't take the ground state's functional, another stands in. Harmonic vibrations give the ions' part. Against measurements, r²SCAN's electronic permittivity was typically 5% off (HSE06's 2%), at worst 31% high or 66% low, and the top frequency 3%. Across 120 crystals, r²SCAN's static permittivity was typically 4% off below 20, and 21% above. Our DFT code gives the electrons' response and force constants. A repeat uses VASP. Our own scripts take slopes where runs give only forces or Berry phases, impose symmetry and sum rules, find the modes, and apply Gonze and Lee's formulas.", "caveats": ["Our PAW files hold the 4f electrons of Nd in the core, as those of a trivalent ion, so its 4f moments and levels are left out unless a method treats that shell by name."]}, "caution": "Some of these results are doubtful; see the notes after them.", "structure": {"cell": {"a": 6.645, "c": 5.764}, "sites": [["Ba", "2a", 0, 0, 0], ["Nd", "4h", 0.1718, 0.6718, 0.5], ["Cu", "2d", 0, 0.5, 0], ["O", "2b", 0, 0, 0.5], ["O", "8k", 0.3608, 0.8608, 0.241]], "relaxed_in": "HSEsol", "starting_structure": "a measured one from the Crystallography Open Database"}, "values": {"electronic_permittivity": 4.51, "static_permittivity": 20.1, "refractive_index": 2.124, "birefringence": 0.024, "lowest_optical_vibration_at_Γ_in_cm⁻¹": 88, "highest_vibration_at_Γ_without_the_longitudinal_shift_in_cm⁻¹": 682, "highest_vibration_at_Γ_with_the_longitudinal_shift_in_cm⁻¹": 682}, "notes_on_the_results": {"notes": ["Our DFT code calculated the response to a field and the vibrations at Γ by perturbation theory in HSEsol, for the relaxed crystal, in its magnetic order. The force constants come from a coarser k-mesh than usual, on which soft polar vibrations come out too soft.", "Electronic permittivity ε∞, with the ions held: 4.48 in the plane of a and b and 4.58 along c, with a mean of 4.51. Well below the gap and above the vibrations, the mean gives a refractive index of 2.124, and the birefringence is 0.024, with the higher index for a field along c.", "Born charges in e, as means over directions: Ba +2.81, Nd +4.00 (principal values +3.61, +3.86 and +4.54), Cu +1.55 (principal values +0.31, +1.84 and +2.50), O1 −2.63 (principal values −2.93, −2.93 and −2.05), O2 −2.43 (principal values −3.04, −2.16 and −2.10).", "Static permittivity, with the ions free and the cell held: 20.0 in the plane of a and b and 20.5 along c, with a mean of 20.1. Of the 15.6 that the ions add to the mean, 2.94 comes from the vibration at 102 cm⁻¹ (kinetic energy 71% Ba and 13% O), 2.86 from that at 261 cm⁻¹ (69% O and 28% Cu) and 2.84 from that at 153 cm⁻¹ (66% Cu, 19% O and 11% Nd). The lowest vibration that adds 0.1 or more is at 95 cm⁻¹ (72% Ba and 24% Nd), and adds 0.96. The polar vibrations' mean frequency, weighted by what each adds and taken over inverse squares, is 156 cm⁻¹.", "Optical vibrations at Γ, without the longitudinal shift, run from 88 to 682 cm⁻¹, and number 51. The lowest one's kinetic energy is 93% Ba, and the highest one's 99% O. With the field that a long polar wave brings, the polar vibrations reach 670 cm⁻¹ at most, so the highest frequency is still the 682 of one that isn't polar."]}, "run_times": {"this_calculation": ["Our DFT code, HSEsol DFPT Γ-point phonons with their ground state (18 atoms, 3×3×3 k-mesh, spin-polarised): 12 min on 32 vCPUs (AMD EPYC).", "Our DFT code, HSEsol single point (18 atoms, 3×3×3 k-mesh, spin-polarised): 63 s on 16 vCPUs (AMD EPYC).", "Our DFT code, HSEsol DFPT permittivity and Born charges with their ground state (18 atoms, 3×3×3 k-mesh, 6×6×6 k-mesh for the field's response in a reduced basis, 2×2×2 k-mesh for the exact exchange in that response, spin-polarised): 28 min on 32 vCPUs (AMD EPYC).", "Together these used 21 vCPU-hours."]}}